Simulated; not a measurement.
{"step": "AlCl3* → AlCl2* + Cl*", "covered_by": "acac*, 5 in the cell, or 2.5 a nm²", "abbreviations": {"acac": "acetylacetonate, C5H7O2"}, "face": "Al₃Sc(111)", "about": "Part of a network of reactions for the thermal atomic layer deposition of Al3Sc on itself. The slab was cut from the crystal at rev-vdW-DF2's lattice (a = 4.094 Å), and is 7.3 Å thick, with its lowest 50% of atoms held and Al and Sc outermost. In rev-vdW-DF2 it had the lowest surface energy of 9 endings of 5 low-index faces that aren't polar, each in its smallest cell, at chemical potentials midway between those of the film's equilibria with its two neighbouring solids. In rev-vdW-DF2's tests of this slab with Cl, CO and an adatom, a finer k-mesh than the energies' moved an energy of adsorption by up to 0.03 eV (2.3%), a wider cell (where the site was the same) by 0.04 eV (2.8%), and more held layers by 0.11 eV (7.6%), where the percentages are of those energies' mean size.", "method": "Plane-wave PAW DFT in our DFT code. rev-vdW-DF2 made the structures and vibrations, from starts that learned potentials proposed, and r²SCAN+rVV10, optB88-vdW and RPBE are single points on those structures. optB88-vdW is close kin to rev-vdW-DF2, so their agreement shows little. RPBE has no dispersion, so it binds large fragments too weakly, to the slab and to each other. A star marks what is adsorbed. Energies are electronic, with no zero-point energy unless they say so. PET-MAD ran with D3 dispersion. The slab is Al84Sc28, with its lowest 56 atoms held, in a cell of 2.03 nm² by 25 Å, with a dipole correction. Its k-mesh is 2×2 shifted for structures and 2×2 shifted for energies, which are extrapolated from a Gaussian smearing of 0.2 eV. Each energy had a search for lower electronic states. rev-vdW-DF2's also tested for a magnet, and the other methods have spin only where it found one. In a bond or a structure the slab's atoms are marked (s) and the layer's (l), and z is from the slab's highest atom under the layer alone. Atoms count as bonded within 1.22 times the sum of their covalent radii plus 0.1 Å, and hollows of different stacking aren't told apart. Wavenumbers are with the slab held still, so by the reduced mass the stretch of a bond to one of its atoms is too low, by up to about half where that atom is much the lighter. The layer is held still too, so the stretch of a heavy atom's bond to one of its light atoms can be several times too low. The layer's copies are spectators, and whatever the equation names is added to them. Every structure has that same count, which stay whole on the slab but are arranged anew, and its energy is taken against the layer alone, as its own search arranged it, which needn't be the lowest way. What is added can squeeze the spectators into the rest of a small cell, which can cost more than on a wide face at this coverage. Only a metal atom that is added, bare or in a complex, may bond to spectators, and not if one of its ligands is their like. Any other bond to one counts as another species, and so as another step. Whether such a layer would form, or last at a process's temperature, isn't tested here. Each reactant and product is at its lowest found, in a cell of its own with the whole layer. But AlCl3* was sought by landing the free molecule, so a lower form may lie behind a barrier. A path may pass through such a form, and the values still count from the given one.", "the_layer_alone_in_rev-vdW-DF2": {"copies_by_their_bonds": {"C to 1 Al; O to 1 Al and 1 Sc (×2)": 3, "C to 1 Al; O to 1 Al and 1 Sc; O to 2 Al and 1 Sc": 1, "O to 1 Al and 1 Sc; O to 1 Sc": 1}}, "search": "The learned potential PET-MAD began 18 scans and 40 guesses with the bonds half made, tried tops in 112 further arrangements of the spectators, and refined the lowest. DFT tried 2 of its lowest paths, and a lower one may exist. Moves between sites, of the spectators too, are taken to be faster than the step.", "known_errors": ["Against 15 barriers of small molecules on Ru, Rh, Ir and NiAl, derived from measurements (three are those of functionals that match molecular beams, one of them RPBE), the mean absolute error was 0.41 eV (46% of the mean size) in rev-vdW-DF2, 0.50 (55%) in r²SCAN+rVV10, 0.35 (39%) in optB88-vdW and 0.16 (18%) in RPBE. On average rev-vdW-DF2 put the 7 from the gas 0.56 eV (77%) too low, the 5 splittings on the surface 0.29 eV (31%) too low and the 3 recombinations 0.28 eV (22%) too high. In rev-vdW-DF2, 29 differences between them of over 0.2 eV (0.87 on average) were 58% off, and 86% had the right sign. So rev-vdW-DF2 missed our pass mark (0.2 eV and 25%, with differences under 50% off and 85% right in sign). RPBE met it. Trends between faces are barely tested. No measured case had a halogen, a precursor or a large ligand, or was on Mo or a silicide.", "In all 26 whole reactions that were checked against tabulated enthalpies (of metal halides, carbonyls and RuO₄), all four methods put the way from the gaseous precursor to the film too far uphill, by a mean 1.6 to 1.9 eV a molecule (47% to 57% of the mean size). Their spread doesn't show this error, and how it's shared among the steps is unknown.", "That check is of clean faces. Among spectators only two values were checked, water's binding among O on Ru and CO's barrier to burning among O on Rh (with 0.44 of a layer, against the measured 0.5), and the mean absolute error was 0.18 eV (20% of the mean size) in rev-vdW-DF2, 0.33 (37%) in r²SCAN+rVV10, 0.18 (21%) in optB88-vdW and 0.27 (30%) in RPBE. These are too few for a pass.", "A lower arrangement may exist. A fragment that is no step's reactant has seldom had such a start.", "Of 161 random states and tops on covered faces, a search twice as long from another seed found one lower by over 0.1 eV for 29 (18%), by 1.12 eV at most, and only a higher one for 25. It found one for 1 of the 2 that had none.", "In 14 random cases with no spin in the narrower cells, VASP's r²SCAN+rVV10 gave the saddles' heights over their two ends within 0.008 eV of this program's on average (1.0% of their mean size), and 0.04 eV at worst."], "outcome": "The top is a saddle that was converged on DFT's forces, with a negative curvature along its mode. DFT relaxations from its two sides gave the structures before and after it. Those could stop at 0.05 eV/Å, so either may be a shelf and no true minimum.", "top_above_the_reactants_eV": {"covered": {"rev-vdW-DF2": 0.59, "r²SCAN+rVV10": 0.8, "optB88-vdW": 0.63, "RPBE": 0.1, "range": "0.70 eV, 132% of their mean size (0.21 eV without RPBE)"}, "clean": {"rev-vdW-DF2": 0.08, "r²SCAN+rVV10": 0.13, "optB88-vdW": 0.09, "RPBE": 0.12}}, "top_above_the_free_molecule_eV": {"covered": {"rev-vdW-DF2": -1.32, "r²SCAN+rVV10": -1.09, "optB88-vdW": -1.42, "RPBE": -0.49, "range": "0.93 eV, 86% of their mean size (0.33 eV without RPBE)", "signs": "agree"}, "clean": {"rev-vdW-DF2": -1.72, "r²SCAN+rVV10": -1.72, "optB88-vdW": -1.75, "RPBE": -0.78}}, "rise_of_the_top_from_the_clean_face_eV": {"rev-vdW-DF2": 0.4, "r²SCAN+rVV10": 0.63, "optB88-vdW": 0.33, "RPBE": 0.29, "range": "0.34 eV, 82% of their mean size (0.30 eV without RPBE)", "signs": "agree"}, "entrance": "PET-MAD pressed the molecule through the layer onto the slab and lifted it off in several ways, and DFT relaxed only the highest point of the lowest one or two, with the height of its centre held and springs that keep its bonds from stretching far, which can raise it. A point whose layer then moved by over 0.8 Å is passed over, so the easiest way in may be lower. It lay 6.9 Å from the slab, and at -0.14 eV against the free molecule in rev-vdW-DF2. So no clear barrier over the gas was seen, but the potential may hide one further in. The layer moved by up to 0.3 Å in that relaxation, so a point further in may lie higher.", "rates": {"about": "By transition-state theory, at kT/h over the highest in free energy of the top and the two sides, with no tunnelling, diffusion or count of equivalent paths. Where two fragments meet, a constant is per site, and is to be multiplied by both coverages. The adsorbate's atoms vibrate harmonically on a rigid slab, with imaginary modes and those under 50 cm⁻¹ raised to that, which understates the entropy of what is loosely bound. They leave out the layer's own vibrations and the entropy of its arrangements. The products apart have no energy here, so no rise to them is counted.", "°C": [200, 300, 400], "forward": {"rev-vdW-DF2_zero_point_change_to_the_top_eV": -0.01, "rev-vdW-DF2_prefactor_over_the_top_at_300_°C_per_s": "1.6e+12", "log10_rate_constant_per_s": {"rev-vdW-DF2": [6.0, 7.1, 7.9], "r²SCAN+rVV10": [3.8, 5.3, 6.3], "optB88-vdW": [5.6, 6.8, 7.6], "RPBE": [11.3, 11.5, 11.6], "range": [7.5, 6.2, 5.3], "range_without_RPBE": [2.2, 1.8, 1.6]}}, "from_the_gas": {"about": "Of an ideal gas that is trapped at every collision, and then either leaves or takes this step, on 15 sites a nm². It assumes a free way to where the path begins, which may be a ready hole in the layer, so the real chance may be orders of magnitude lower.", "collisions_per_site_and_s_at_10_Pa": [7000.0, 6400.0, 5900.0], "log10_chance_per_collision_if_the_way_in_is_free": {"rev-vdW-DF2": [0.0, 0.0, 0.0], "r²SCAN+rVV10": [0.0, 0.0, 0.0], "optB88-vdW": [0.0, 0.0, 0.0], "RPBE": [-0.1, -0.4, -0.7], "range": [0.1, 0.4, 0.7], "range_without_RPBE": [0.0, 0.0, 0.0]}}}, "in_rev-vdW-DF2": {"apart": {"AlCl3*": "Al to 1 Al and 1 Sc; Cl to 1 Sc"}, "along_the_path": {"before": {"eV_against_the_top_on_the_structures_mesh": -0.17, "parting_Al1–Cl3_Å": 2.2, "bonded": "Al to 1 Al and 1 Sc; Cl to 1 Sc"}, "top": {"eV_against_the_top_on_the_structures_mesh": 0.0, "parting_Al1–Cl3_Å": 2.88, "bonded": "Al to 2 Al and 1 Sc; Cl to 1 Al and 1 Sc; Cl to 1 Sc"}, "after": {"eV_against_the_top_on_the_structures_mesh": -0.14, "parting_Al1–Cl3_Å": 3.66, "bonded": "Al to 2 Al and 1 Sc; Cl to 1 Al and 1 Sc; Cl to 1 Sc"}}, "at_the_top": {"bonds_to_the_slab_Å": {"Al1–Al(s)": [2.55, 2.77], "Al1–Sc(s)": [3.06], "Cl3–Al(s)": [2.52], "Cl3–Sc(s)": [2.69], "Cl4–Sc(s)": [2.79]}, "own_bonds_Å": {"Al1–Cl2": 2.15, "Al1–Cl4": 2.24}, "bader_charge_e": -1.41, "bader_charges_e": {"Al1": 1.05, "Cl2": -0.82, "Cl3": -0.8, "Cl4": -0.84}, "work_function_eV": {"the_layer_alone": 3.25, "with_it": 3.17}, "wavenumbers_cm-1": "31i 51 84 95 108 118 127 137 184 209 364 471", "to_the_nearest_spectators_Å": ["Cl4–H(l) 2.47", "Cl4–H(l) 2.59", "Cl3–H(l) 2.61"], "structure_Å": "Al1 0.00 0.00 1.80; Cl2 1.15 0.01 3.62; Cl3 0.44 -2.85 1.85; Cl4 -2.08 0.45 2.50; Sc(s) -2.24 0.18 -0.27; Al(s) -0.19 -1.76 -0.33; Al(s) 0.53 1.17 -0.40; Sc(s) 2.05 -3.62 -0.16; H(l) -4.40 -0.25 2.96; H(l) -2.29 -2.10 2.92; H(l) 2.30 -3.59 3.53"}}, "notes": ["Some of the clean face's values are from a cell of another width."], "run_times": ["a search for a fragment's layers with the learned potential PET-MAD (252 atoms): 11,792 s on 16 vCPUs (AMD EPYC).", "anneals by molecular dynamics, and relaxations with a learned potential, and not DFT (182 atoms): 120 s on one shared H100.", "relaxations with a learned potential, and not DFT (182 atoms): 3 s on one shared H100.", "rev-vdW-DF2 relaxation of a slab in our DFT code, 4 runs (182 atoms): 227 to 508 s each on 16 vCPUs (AMD EPYC).", "rev-vdW-DF2 single point on a slab in our DFT code, with a search for lower electronic states, 4 runs (182 to 186 atoms): 84 to 327 s each on 16 vCPUs (AMD EPYC, Intel Xeon).", "a search for a fragment's poses with the learned potential PET-MAD (116 atoms): 806 s on 16 vCPUs (Intel Xeon).", "a search for a step's saddles with the learned potential PET-MAD, 2 runs (116 to 186 atoms): 506 to 2,986 s each on 16 vCPUs (AMD EPYC, Intel Xeon).", "a search for a fragment's poses among spectators with the learned potential PET-MAD (186 atoms): 1,934 s on 16 vCPUs (Intel Xeon).", "rev-vdW-DF2 search for a saddle and its ends in our DFT code, with the learned potential PET-MAD choosing the steps (186 atoms): 1,526 s on 16 vCPUs (Intel Xeon).", "r²SCAN+rVV10 single point on a slab in our DFT code, with a search for lower electronic states, 2 runs (182 to 186 atoms): 177 to 180 s each on 16 vCPUs (Intel Xeon).", "optB88-vdW single point on a slab in our DFT code, with a search for lower electronic states, 2 runs (182 to 186 atoms): 55 to 111 s each on 16 vCPUs (AMD EPYC, Intel Xeon).", "RPBE single point on a slab in our DFT code, with a search for lower electronic states, 2 runs (182 to 186 atoms): 36 to 58 s each on 16 vCPUs (AMD EPYC, Intel Xeon).", "rev-vdW-DF2 force constants of an adsorbate by finite differences in our DFT code (186 atoms): 814 s on 16 vCPUs (Intel Xeon)."]}